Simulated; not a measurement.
{"film": "Rh", "face": "Rh(100)", "precursor": "Rh(acac)(CO)2", "co_reactants": ["Si2H6"], "abbreviations": {"Hacac": "acetylacetone (enol), C5H8O2", "acac": "acetylacetonate, C5H7O2"}, "about": "A calculated cycle of thermal atomic layer deposition (ALD), in growth on one face of the film itself, so it says nothing of nucleation on another material. Its values are calculated, and use a measurement only where they say so. The precursor and the process may never have been tried, and volatility wasn't calculated. * marks an adsorbed species, (g) a gas and (s) a solid. Formulas show which atoms are joined, and no multiple bonds.", "caveat": "In rev-vdW-DF2's tests of this slab with Cl, CO and an adatom, a finer k-mesh than the energies' moved an energy of adsorption by up to 0.01 eV (0.6%), a wider cell (where the site was the same) by 0.007 eV (0.4%), and more held layers by 0.02 eV (1.1%), where the percentages are of those energies' mean size.", "series": ["Thermal ALD on Rh(100) with Si2H6, in which the metal's precursor changes", "Thermal ALD on Rh(100) from Rh(acac)(CO)2, in which the co-reactant changes", "Thermal ALD from Rh(acac)(CO)2 and Si2H6, in which the film or its face changes"], "conditions": "Rh(acac)(CO)2 at 10 Pa for 2 s, then Si2H6 at 100 Pa for 10 s, each followed by 5 s in vacuum.", "method": {"slab": "The slab was cut from the crystal at rev-vdW-DF2's lattice (a = 3.811 Å), and is 7.6 Å thick, with its lowest 60% of atoms held. In rev-vdW-DF2 its surface energy is 14% above that of the lowest face that was tried, (111).", "dft": "Plane-wave PAW DFT in our DFT code. Each adsorbed fragment and each step was calculated alone on a slab about 11 to 14 Å wide. Learned potentials proposed poses and paths, and rev-vdW-DF2 gave the structures and the adsorbates' harmonic vibrations. r²SCAN+rVV10, optB88-vdW and RPBE are single points on those. optB88-vdW is close kin to rev-vdW-DF2, so their agreement shows little. RPBE has no dispersion, and can leave a molecule unbound on those structures, which acts as a false barrier to its landing, so its kinetics means little for bulky precursors.", "network": "The steps were listed by rule: the loss of each ligand, the scissions of small fragments, chosen transfers of H and of ligands, and the ways to volatile products. A step outside that list may be faster. A metal complex or silane that any of our cycles doses is taken only in the pose in which it lands, even where a step makes it on the face. Some have a form that is lower by 0.2 to about 2 eV, so such a step can be far too slow. A larger ligand breaks down only by the one or two routes that a rough search with the learned potential PET-MAD found easiest, and takes H in one order. That choice matters: for one Ru precursor, adding other cycles' carbon fragments cut the growth 7 to 600 times, and the precursor's own deposition thousands of times.", "rates": "Harmonic transition-state theory, on the adsorbates' own modes less a saddle's lowest, with those under 50 cm⁻¹ raised to that, and ideal gases with their full entropy. There's no tunnelling, and equivalent paths count once. Diffusion and a molecule's landing in its adsorbed state are assumed to have no barrier. An atom joins or leaves a solid, with no barrier, as a bare adatom. On a flat face a lone one usually lies well above the solid, so the last ligand may leave more easily at a real step or island. A metal atom can also do so with one of the face's O, as at a kink, and in a further run with one halogen. Either can give etching, which may or may not be real. Where DFT's layers of a compound film's own elements, or of Al or Zn, gather into islands, atoms also pass straight between those and the solids, which can speed etching as well as growth, though a step's values are a lone adatom's. Other atoms first have to leave theirs.", "simulation": "Our own mean-field rate equations, with 15 sites a nm² and nothing fitted to measurements, ran from the clean face for up to 100 cycles. Residues can go on building up for thousands, so even a growth that isn't marked as still changing may later fall, or stop. By-products never return, one with a metal, Si or B but no C or H leaves no faster than its vapour pressure in that functional allows (where it isn't also a reactant, and the calculated solids and 100 Pa of O2 can make it up; RPBE's is often many powers of ten above the others', and can give false etching), and the face keeps its structure. In a cycle, residues stay on top and block the face, and a solid that their chemical potentials favour is only noted. The precursor was also run by itself, on the steps that all its cycles on this face share, and once more with its metal's carbides, nitrides, oxides and phosphides free to grow and one atomic layer of the film within reach. Any carbon of its own can also become graphite, with no barrier, in a third such run, and in no other. In those three its own O, and its N except on a nitride, are crowded as its other fragments are. No other solid has a surface of its own, so the model can miss the growth of an oxide that ends a real window. The cycles ended sooner only where they repeated exactly, or were very slow to integrate. Any others are marked as still changing if their deposit varied by over 5% plus 0.005 atoms a nm² in the last 30, unless they swing. A swing's mean can depend on the time steps. Si or B that nothing takes up stays adsorbed, so its dose limits itself by assumption. Bare foreign adatoms that are under 1e-20 a site name no solid, unless the face also holds islands of them, or bare carbon chains.", "crowding": "A fragment's binding weakens as in DFT's layers of it, or of one with the same two or more atoms other than H, and steeply beyond the densest, which a small cell can make too sharp for a large ligand. Any other, and NH3, is raised by the layer's spreading pressure times its van der Waals footprint, and if it's volatile by at most its binding. Any attraction in DFT's layers is left out, unless single atoms gather into islands. A gas with a calculated vapour pressure counts as volatile above 1e-4 Pa, a sharp switch that can itself start or stop the growth. Only this cycle's own layers lend their curves, so another cycle on this face may crowd the same fragment differently. A molecule that may lie on top of the layer takes almost no room, so one that evaporates slowly can pile up past a layer. A metal complex's saddle is raised as its reactants are, and any other by the mean of its two sides. There are no hydrogen bonds between unlike species, so NH3 and H2O are hindered too much. In 5678 of our rev-vdW-DF2 calculations of a fragment or a saddle in a layer of another, made after this rule was chosen, the mean rise was 0.52 eV, and 0.80 eV by this rule, whose mean error was 0.50 eV (77% of the rises' mean size). 40% of those layers were of O, CO, Cl or F, and 75% on pure metals. A full layer can jam, since a step's products need their whole size in it, which can give a false lack of growth. Growth can be very sensitive to those sizes: making one residue 7% smaller cut one cycle's a hundredfold, and giving fragments that differ only in H their own sizes, in place of one, moved some onsets by over 200 K, in several functionals alike. The model also assumes that H crowds only H, that bare metal atoms crowd only each other, that a co-reactant's own O, N, halogen, Si, B, Al or Zn species crowd only each other (but for O beside a halide or oxide precursor), and that all the rest crowd each other. In DFT's layers those groups do crowd each other. The assumption stands in for a real layer's defects and for reactions on top of it, so the groups' amounts can add up to more than a real face holds. One further run has a single group. Where a layer was calculated in two cells, and its lone fragment binds more strongly in the wider one than in the narrower, that gain is left out, as is any smaller repulsion."}, "checks_against_measurements": ["This model missed our pass mark against published processes (70% of each outcome right, and temperatures within 50 K, better than guessing their median and 75% in order). So did an earlier version, whose cases guided its changes. It ran at its own doses, on flat faces, and is fitted to no case, but wasn't built blind to any. Growth counted, self-limited or not, at any temperature that the paper tried, unless one foreign solid stayed favoured. The figures are rev-vdW-DF2's. Its new cases are too few for a pass. Of 6 processes that grew the metal, it grew it in 3, but all of those are just old cases with one more dose. In 6 that grew an oxide or a nitride, it grew no metal, but nothing else either. For 7 precursors, its temperatures of decomposition were a mean 219 K from the published ones (42% of the absolute temperature; +162 K with its sign), or 120 K (23%; +40 K) if their carbon can become graphite, against 85 K for guessing their median. Many of the published ones are only upper bounds, and one is disputed. On the old cases, which are no test of the changes, it grew the metal in 19 of the 24 that did (RPBE in 4, and rev-vdW-DF2 in 2 if every adsorbate crowds every other), and wrongly in 3 of the 11 that didn't. It was off by 78 K (16%; +58 K) in 18 lowest reported temperatures of growth, against 47 K for guessing, and by 267 K (50%; +255 K) in 8 of decomposition, or 126 K (24%; +37 K) with graphite, against 86 K. Temperatures outside 50 to 650 °C count as those ends, and without graphite 9 of the 15 precursors didn't decompose below 650 °C. Most of the processes that grew the metal burn the ligands of Ru, Rh or Ir, and none confirms the model's growth from a chloride, or of a silicide or an aluminide.", "The model also missed our pass mark on published processes for Co, Cu, Ni, Pt, W and four nitrides, with no silicide or aluminide among them. They were listed beforehand, but the model was then changed after runs on closely related cycles, and a few weren't calculated. In rev-vdW-DF2 it grew the metal in 13 of 15 that did (7 if every adsorbate crowds every other, and 4 in RPBE), though two of those were only a Cu precursor's own decomposition. The count stayed at 13 until more of nitrogen's steps were added, which made it 14, but that came after these results had been seen, so the gain is no test. It grew the metal in just 2 of 12 more that had been set aside as poorer tests. It grew a conducting nitride in 2 of 10 that did, and only from 450 °C. Of 28 that gave an oxide, another nitride or nothing, it wrongly grew the conductor in 11 (4 with that crowding), and nothing in 14. With O₂ or O₃ as the only co-reactant, all 12 processes of Co, Cu, Ni and W really gave oxides, but it gave the metal in 7. It was off by a mean 122 K (23% of the absolute temperature; +89 K with its sign) in 11 lowest reported temperatures of growth, most of all on the nitrides, against 79 K for guessing their median. In 11 temperatures of decomposition, many only bounds and none on Cu or Ni, it was off by 264 K (51%; +264 K), or 135 K (26%; +84 K) with graphite, against 66 K. Those figures count as 650 °C the 2 that didn't grow below that, and the 7 that didn't decompose (1 with graphite).", "Against the tabulated enthalpies of 26 whole reactions of 12 precursors (halides, carbonyls and RuO₄), for each molecule of precursor, the mean absolute error was 1.57 eV (47% of the mean size) in rev-vdW-DF2, 1.59 (47%) in r²SCAN+rVV10, 1.94 (57%) in optB88-vdW and 1.76 (52%) in RPBE. Every one was too far uphill in every method, so the methods' spread doesn't show this error. VASP repeated three of them in all but RPBE, and was a further 0.05 to 0.36 eV uphill (2% to 13% of the error). In rev-vdW-DF2, 93 differences between them of over 0.3 eV (5.1 on average) were 15% off, and 95% had the right sign. So rev-vdW-DF2 missed our pass mark (0.5 eV and 15%). For 3 that burn two precursors' ligands, the mean absolute error was 5.53 eV (8.9% of the mean size) in rev-vdW-DF2, 4.46 (7.1%) in r²SCAN+rVV10, 5.67 (9.1%) in optB88-vdW and 4.88 (7.8%) in RPBE. So rev-vdW-DF2 missed our pass mark (the same).", "Against 15 barriers of small molecules on Ru, Rh, Ir and NiAl, derived from measurements (three are those of functionals that match molecular beams, one of them RPBE), the mean absolute error was 0.41 eV (46% of the mean size) in rev-vdW-DF2, 0.50 (55%) in r²SCAN+rVV10, 0.35 (39%) in optB88-vdW and 0.16 (18%) in RPBE. On average rev-vdW-DF2 put the 7 from the gas 0.56 eV (77%) too low, the 5 splittings on the surface 0.29 eV (31%) too low and the 3 recombinations 0.28 eV (22%) too high. In rev-vdW-DF2, 29 differences between them of over 0.2 eV (0.87 on average) were 58% off, and 86% had the right sign. So rev-vdW-DF2 missed our pass mark (0.2 eV and 25%, with differences under 50% off and 85% right in sign). RPBE met it. Trends between faces are barely tested. No measured case had a halogen, a precursor or a large ligand, or was on Mo or a silicide.", "Against 9 binding energies of H, O and small molecules on Ru, Rh and Ir, derived from measurements, the mean absolute error was 0.33 eV (29% of the mean size) in rev-vdW-DF2, 0.49 (43%) in r²SCAN+rVV10, 0.33 (29%) in optB88-vdW and 0.29 (25%) in RPBE. In rev-vdW-DF2, all of them were too strong. RPBE's error is mostly that of NH₃ and two alkanes, which it binds too weakly or not at all. In rev-vdW-DF2, 7 differences between them of over 0.2 eV (0.61 on average) were 25% off, and 100% had the right sign. So rev-vdW-DF2 missed our pass mark (0.2 eV and 25%, with differences under 50% off and 85% right in sign). Trends between faces are barely tested. No measured case had a halogen, a precursor or a large ligand, or was on Mo or a compound."], "this_network": {"fragments": 68, "steps": {"with a saddle": 88, "with no saddle on their lowest proposed path": 2, "with an estimated top": 2, "dropped, since a fragment of theirs falls apart by itself": 6}, "layers": 13}, "how_steps_are_given": "Each functional's list is the reaction energy and the barrier (electronic, in eV), and log10 of the rate constant per second at 200, 300 and 400 °C. All are for the bare face, and count from reactants that lie apart, so crowding changes them. A rate is the constant times each reactant's coverage, and a landing's is for one site at its dose's pressure. The bonds and the prefactor are rev-vdW-DF2's, and the prefactor goes with the electronic barrier at 300 °C. The lists of fastest steps rank only scissions, chosen transfers and desorption, and not additions or most other reverse steps, which may be faster.", "cycle": {"simulation": "rev-vdW-DF2's at 400 °C", "outcome": "no growth of Rh, with solid RhSi favoured", "route": "A closed route for one unit of film, which doesn't run at any useful rate. It's pieced together from the commonest steps in any of that simulation's cycles, with a preference for taking up a co-reactant and for ordinary by-products. On balance this route takes up no Si2H6.", "net": {"reaction": "Rh(acac)(CO)2(g) → Rh(s) + CH2C(OH)CHCO(g) + 1/2 C2H2(g) + 2 CO(g) + H2(g)", "electronic energy, and free energy at 200, 300 and 400 °C with each gas at 1 bar, in eV": {"rev-vdW-DF2": [5.05, 2.16, 1.65, 1.14], "r²SCAN+rVV10": [5.44, 2.56, 2.04, 1.53], "optB88-vdW": [5.03, 2.15, 1.63, 1.12], "RPBE": [4.81, 1.93, 1.41, 0.9]}, "agreement": "The functionals agree on the sign at 300 °C, where they differ by up to 0.63 eV, or 37% of its mean size.", "by_other_methods": {"about": "Enthalpy at 298 K, partly from measurement. The gases and the solid's free atoms are in each method, in Gaussians, with rev-vdW-DF2's vibrations. The atoms condense by their elements' measured enthalpies of sublimation (CRC Handbook, 2000), and a compound forms from its elements in rev-vdW-DF2. It has no spin–orbit coupling, whose lowering of a heavy atom would put deposition further downhill. No rate or simulation uses it. Against the tabulated enthalpies of 12 reductions of gaseous halides and oxides by H₂, the mean absolute error was 0.46 eV (20% of the mean size) in ωB97M-V, 0.55 (23%) in ωB97M(2) and 0.35 (15%) in CCSD(T). So ωB97M-V missed our pass mark (0.5 eV and 15%). On the 26 reactions by which the slabs' methods were checked, the mean absolute error was 0.72 eV (21% of the mean size) in ωB97M-V, 0.85 (25%) in ωB97M(2) and 0.32 (9.4%) in CCSD(T). On the 3 that burn ligands, the mean absolute error was 1.68 eV (2.7% of the mean size) in ωB97M-V, 1.68 (2.7%) in ωB97M(2) and 0.32 (2.1%) in CCSD(T) (on the 1 that gave a value). No scored case had Rh or Ir.", "enthalpy_at_25_°C_eV": {"CCSD(T)": 3.96, "ωB97M-V": 3.61, "ωB97M(2)": 4.23}}}, "doses": [{"dose": "Rh(acac)(CO)2", "sum": "Rh(acac)(CO)2(g) → Rh(s) + CH2C(OH)CHCO(g) + 1/2 C2H2(g) + 2 CO(g) + H2(g)", "steps": [{"step": "Rh(acac)(CO)2(g) → Rh(acac)(CO)2*", "rev-vdW-DF2": [-4.09, 0.0, 3.7, 3.7, 3.6], "r²SCAN+rVV10": [-4.88, 0.0, 3.7, 3.7, 3.6], "optB88-vdW": [-4.0, 0.0, 3.7, 3.7, 3.6], "RPBE": [-1.32, 0.0, 3.7, 3.7, 3.6]}, {"step": "Rh(acac)(CO)2* → Rh(CH3C(O)CHC(CH2)O)(CO)2* + H*", "rev-vdW-DF2": [-0.14, 0.5, 9.2, 9.9, 10.5], "r²SCAN+rVV10": [-0.26, 0.51, 9.1, 9.9, 10.4], "optB88-vdW": [-0.08, 0.53, 8.9, 9.7, 10.3], "RPBE": [0.04, 0.44, 9.8, 10.5, 10.9], "bonds_at_the_saddle": "C–H 1.44 Å", "log10_prefactor": 14.3}, {"step": "Rh(CH3C(O)CHC(CH2)O)(CO)2* → Rh(CO)2* + CH3C(O)CHC(CH2)O*", "rev-vdW-DF2": [-0.14, 0.44, 8.7, 9.5, 10.0], "r²SCAN+rVV10": [-0.13, 0.46, 8.5, 9.3, 9.9], "optB88-vdW": [-0.14, 0.41, 8.9, 9.7, 10.2], "RPBE": [-0.19, 0.38, 9.3, 10.0, 10.5], "bonds_at_the_saddle": "Rh–O 2.69 Å", "log10_prefactor": 13.3}, {"step": "CH3C(O)CHC(CH2)O* → CH2C(O)CHC(CH2)O* + H*", "rev-vdW-DF2": [-0.44, 0.26, 11.3, 11.6, 11.8], "r²SCAN+rVV10": [-0.57, 0.2, 12.0, 12.2, 12.3], "optB88-vdW": [-0.39, 0.34, 10.5, 10.9, 11.2], "RPBE": [-0.29, 0.38, 10.1, 10.6, 10.9], "bonds_at_the_saddle": "C–H 1.41 Å", "log10_prefactor": 13.9}, {"step": "CH2C(O)CHC(CH2)O* → CH2C(O)CHC(CH)O* + H*", "rev-vdW-DF2": [0.24, 0.77, 6.3, 7.6, 8.4], "r²SCAN+rVV10": [0.24, 0.81, 6.0, 7.2, 8.1], "optB88-vdW": [0.32, 0.86, 5.4, 6.8, 7.8], "RPBE": [0.25, 0.78, 6.3, 7.5, 8.4], "bonds_at_the_saddle": "C–H 1.61 Å", "log10_prefactor": 14.3}, {"step": "CH2C(O)CHC(CH)O* → CH2C(O)CHC(C)O* + H*", "rev-vdW-DF2": [-0.04, 0.64, 8.2, 9.2, 9.9], "r²SCAN+rVV10": [-0.04, 0.69, 7.6, 8.7, 9.5], "optB88-vdW": [0.03, 0.71, 7.4, 8.6, 9.4], "RPBE": [-0.2, 0.48, 9.8, 10.6, 11.1], "bonds_at_the_saddle": "C–H 1.42 Å", "log10_prefactor": 14.8}, {"step": "CH2C(O)CHC(C)O* → CH2C(O)CHCO* + C*", "rev-vdW-DF2": [-1.03, 0.89, 4.2, 5.8, 6.9], "r²SCAN+rVV10": [-1.3, 0.89, 4.2, 5.8, 6.9], "optB88-vdW": [-0.93, 0.95, 3.6, 5.3, 6.5], "RPBE": [-0.67, 1.0, 3.0, 4.8, 6.1], "bonds_at_the_saddle": "C–C 1.82 Å", "log10_prefactor": 13.6}, {"step": "CH2C(O)CHCO* + H* → CH2C(OH)CHCO*", "rev-vdW-DF2": [0.58, 1.04, 2.5, 4.4, 5.7], "r²SCAN+rVV10": [0.74, 1.23, 0.5, 2.7, 4.3], "optB88-vdW": [0.58, 1.06, 2.3, 4.2, 5.6], "RPBE": [0.43, 0.95, 3.5, 5.2, 6.4], "bonds_at_the_saddle": "O–H 1.43 Å", "log10_prefactor": 13.5}, {"step": "CH2C(OH)CHCO* → CH2C(OH)CHCO(g)", "rev-vdW-DF2": [3.48, 3.48, -16.8, -10.4, -6.0], "r²SCAN+rVV10": [4.05, 4.05, -22.9, -15.4, -10.2], "optB88-vdW": [3.36, 3.36, -15.6, -9.4, -5.1], "RPBE": [1.68, 1.68, 2.3, 5.4, 7.5], "log10_prefactor": 20.2}, {"step": "Rh(CO)2* → Rh(CO)* + CO*", "rev-vdW-DF2": [0.14, 0.18, 10.3, 10.6, 10.8], "r²SCAN+rVV10": [0.11, 0.11, 11.1, 11.3, 11.4], "optB88-vdW": [0.18, 0.22, 9.9, 10.2, 10.5], "RPBE": [0.23, 0.35, 8.6, 9.2, 9.6], "bonds_at_the_saddle": "Rh–O 3.03 Å", "log10_prefactor": 12.2}, {"step": "Rh(CO)* → Rh* + CO*", "rev-vdW-DF2": [-0.11, 0.23, 10.5, 11.0, 11.3], "r²SCAN+rVV10": [-0.09, 0.24, 10.4, 10.9, 11.2], "optB88-vdW": [-0.16, 0.17, 11.1, 11.5, 11.7], "RPBE": [-0.18, 0.12, 11.7, 11.9, 12.1], "bonds_at_the_saddle": "Rh–C 2.56 Å", "log10_prefactor": 13.0}, {"step": "CO* → CO(g)", "times": "2", "rev-vdW-DF2": [2.12, 2.12, -6.1, -2.3, 0.3], "r²SCAN+rVV10": [2.33, 2.33, -8.4, -4.2, -1.3], "optB88-vdW": [2.06, 2.06, -5.5, -1.8, 0.7], "RPBE": [1.66, 1.66, -1.3, 1.7, 3.7], "log10_prefactor": 16.3}, {"step": "2 C* → C2*", "times": "1/2", "rev-vdW-DF2": [1.88, 2.67, -15.5, -10.6, -7.1], "r²SCAN+rVV10": [2.01, 2.8, -16.9, -11.7, -8.0], "optB88-vdW": [1.68, 2.59, -14.7, -9.9, -6.5], "RPBE": [1.75, 2.6, -14.7, -9.9, -6.5], "bonds_at_the_saddle": "C–C 1.80 Å", "log10_prefactor": 12.9}, {"step": "C2* + H* → CHC*", "times": "1/2", "rev-vdW-DF2": [-0.84, 0.66, 5.7, 6.9, 7.8], "r²SCAN+rVV10": [-0.73, 0.76, 4.6, 6.1, 7.1], "optB88-vdW": [-0.82, 0.67, 5.6, 6.8, 7.7], "RPBE": [-0.9, 0.65, 5.8, 7.0, 7.8], "bonds_at_the_saddle": "C–H 1.63 Å", "log10_prefactor": 12.7}, {"step": "CHC* + H* → C2H2*", "times": "1/2", "rev-vdW-DF2": [-0.09, 0.69, 5.5, 6.8, 7.7], "r²SCAN+rVV10": [0.01, 0.76, 4.8, 6.2, 7.2], "optB88-vdW": [-0.17, 0.69, 5.4, 6.7, 7.7], "RPBE": [-0.16, 0.68, 5.6, 6.9, 7.8], "bonds_at_the_saddle": "C–H 1.54 Å", "log10_prefactor": 12.8}, {"step": "C2H2* → C2H2(g)", "times": "1/2", "rev-vdW-DF2": [3.34, 3.34, -18.3, -12.1, -7.8], "r²SCAN+rVV10": [3.66, 3.66, -21.6, -14.9, -10.2], "optB88-vdW": [3.2, 3.2, -16.8, -10.9, -6.8], "RPBE": [2.56, 2.56, -9.9, -5.3, -2.0], "log10_prefactor": 17.2}, {"step": "2 H* → H2*, with no saddle by assumption", "note": "Many starts of H2* fell apart as they relaxed on the learned potential PET-MAD, so the simulation lets it split and rejoin with no saddle, beside any path that has one. DFT didn't test that.", "reaction_energy_eV": {"rev-vdW-DF2": 0.99, "r²SCAN+rVV10": 1.2, "optB88-vdW": 0.89, "RPBE": 0.8}}, {"step": "H2* → H2(g)", "rev-vdW-DF2": [0.05, 0.05, 11.3, 11.2, 11.2], "r²SCAN+rVV10": [0.08, 0.08, 11.0, 11.0, 11.0], "optB88-vdW": [0.07, 0.07, 11.1, 11.1, 11.1], "RPBE": [-0.05, 0.0, 12.4, 12.1, 11.9], "log10_prefactor": 11.7}, {"step": "Rh* → Rh(s)", "reaction_energy_eV": {"rev-vdW-DF2": -0.83, "r²SCAN+rVV10": -0.84, "optB88-vdW": -0.76, "RPBE": -0.67}}]}]}, "competing_reactions": {"fastest_steps_of_each_reactant_and_ligand": {"Rh(acac)(CO)2*": [{"step": "Rh(acac)(CO)2* → Rh(acac)(CO)* + CO*", "rev-vdW-DF2": [-0.08, 0.23, 10.5, 10.9, 11.2], "r²SCAN+rVV10": [-0.06, 0.2, 10.8, 11.1, 11.4], "optB88-vdW": [-0.08, 0.22, 10.6, 11.0, 11.3], "RPBE": [-0.21, 0.2, 10.8, 11.2, 11.4], "bonds_at_the_saddle": "Rh–C 2.75 Å", "log10_prefactor": 12.9}, {"step": "Rh(acac)(CO)2* → Rh(CH3C(O)CHC(CH2)O)(CO)2* + H*", "values": "as above"}, {"step": "Rh(acac)(CO)2* → Rh(CO)2* + acac*", "rev-vdW-DF2": [0.15, 1.06, 2.7, 4.7, 6.0], "r²SCAN+rVV10": [0.22, 1.09, 2.3, 4.4, 5.8], "optB88-vdW": [0.14, 0.96, 3.7, 5.5, 6.8], "RPBE": [-0.12, 0.77, 5.7, 7.2, 8.2], "bonds_at_the_saddle": "Rh–O 2.65 Å", "log10_prefactor": 14.0}, {"step": "Rh(acac)(CO)2* → Rh(acac)(CO)2(g)", "rev-vdW-DF2": [4.09, 4.09, -23.7, -16.1, -10.8], "r²SCAN+rVV10": [4.88, 4.88, -32.2, -23.1, -16.7], "optB88-vdW": [4.0, 4.0, -22.8, -15.3, -10.1], "RPBE": [1.32, 1.32, 5.7, 8.2, 9.9], "log10_prefactor": 19.8}], "acac*": [{"step": "acac* → CH3C(O)CHC(CH2)O* + H*", "rev-vdW-DF2": [-0.43, 0.29, 10.1, 10.4, 10.6], "r²SCAN+rVV10": [-0.61, 0.18, 11.2, 11.3, 11.4], "optB88-vdW": [-0.36, 0.39, 9.0, 9.5, 9.8], "RPBE": [-0.03, 0.65, 6.2, 7.2, 7.9], "bonds_at_the_saddle": "C–H 1.43 Å", "log10_prefactor": 12.9}], "CO*": [{"step": "CO* → CO(g)", "values": "as above"}, {"step": "CO* → C* + O*", "rev-vdW-DF2": [0.24, 2.0, -8.6, -5.0, -2.5], "r²SCAN+rVV10": [0.05, 2.01, -8.7, -5.1, -2.5], "optB88-vdW": [0.37, 2.13, -10.0, -6.1, -3.4], "RPBE": [0.64, 2.31, -11.9, -7.7, -4.8], "bonds_at_the_saddle": "C–O 1.87 Å", "log10_prefactor": 12.6}]}, "the_precursor_alone": {"about": "One dose and purge of the precursor on the clean face at 400 °C, in rev-vdW-DF2's simulation.", "gases_given_off_less_taken_up_per_nm2": {"CO(g)": 16, "H2(g)": 14, "Rh(acac)(CO)2(g)": -3.9}, "left_on_each_nm2": {"C*": 12}, "one_of_its_routes": "Rh(acac)(CO)2(g) → Rh(s) + 4 CO(g) + 7/2 H2(g) + 3 C*", "steps": [{"step": "Rh(acac)(CO)2(g) → Rh(acac)(CO)2*", "values": "as above"}, {"step": "Rh(acac)(CO)2* → Rh(CH3C(O)CHC(CH2)O)(CO)2* + H*", "values": "as above"}, {"step": "Rh(CH3C(O)CHC(CH2)O)(CO)2* → Rh(CO)2* + CH3C(O)CHC(CH2)O*", "values": "as above"}, {"step": "CH3C(O)CHC(CH2)O* → CH2C(O)CHC(CH2)O* + H*", "values": "as above"}, {"step": "CH2C(O)CHC(CH2)O* → CH2C(O)CHC(CH)O* + H*", "values": "as above"}, {"step": "CH2C(O)CHC(CH)O* → CH2C(O)CHC(C)O* + H*", "values": "as above"}, {"step": "CH2C(O)CHC(C)O* → CH2C(O)CHCO* + C*", "values": "as above"}, {"step": "CH2C(O)CHCO* → CHC(O)CHCO* + H*", "rev-vdW-DF2": [0.38, 0.96, 4.5, 6.1, 7.2], "r²SCAN+rVV10": [0.39, 1.02, 3.9, 5.6, 6.7], "optB88-vdW": [0.45, 1.05, 3.6, 5.3, 6.5], "RPBE": [0.35, 0.94, 4.8, 6.3, 7.3], "bonds_at_the_saddle": "C–H 1.59 Å", "log10_prefactor": 14.5}, {"step": "CHC(O)CHCO* → CC(O)CHCO* + H*", "rev-vdW-DF2": [0.04, 0.68, 7.7, 8.8, 9.6], "r²SCAN+rVV10": [0.02, 0.72, 7.3, 8.5, 9.3], "optB88-vdW": [0.1, 0.74, 7.0, 8.3, 9.1], "RPBE": [-0.12, 0.53, 9.3, 10.1, 10.7], "bonds_at_the_saddle": "C–H 1.46 Å", "log10_prefactor": 14.8}, {"step": "CC(O)CHCO* → OCCHCO* + C*", "rev-vdW-DF2": [-0.56, 0.8, 5.5, 7.0, 8.0], "r²SCAN+rVV10": [-0.67, 0.82, 5.3, 6.8, 7.9], "optB88-vdW": [-0.52, 0.84, 5.2, 6.7, 7.8], "RPBE": [-0.46, 0.9, 4.5, 6.1, 7.3], "bonds_at_the_saddle": "C–C 2.14 Å", "log10_prefactor": 14.0}, {"step": "Rh(CO)2* → Rh(CO)* + CO*", "values": "as above"}, {"step": "OCCHCO* → CHCO* + CO*", "rev-vdW-DF2": [-0.97, 0.23, 11.4, 11.8, 12.1], "r²SCAN+rVV10": [-0.96, 0.31, 10.6, 11.2, 11.5], "optB88-vdW": [-0.96, 0.26, 11.1, 11.6, 11.9], "RPBE": [-1.18, 0.07, 13.0, 13.1, 13.1], "bonds_at_the_saddle": "C–C 1.78 Å", "log10_prefactor": 13.9}, {"step": "CHCO* → CO* + CH*", "rev-vdW-DF2": [-1.21, 0.3, 10.0, 10.5, 10.9], "r²SCAN+rVV10": [-1.34, 0.27, 10.3, 10.7, 11.1], "optB88-vdW": [-1.17, 0.36, 9.4, 10.0, 10.4], "RPBE": [-1.23, 0.3, 10.0, 10.5, 10.8], "bonds_at_the_saddle": "C–C 1.59 Å", "log10_prefactor": 13.1}, {"step": "Rh(CO)* → Rh* + CO*", "values": "as above"}, {"step": "CO* → CO(g)", "times": "4", "values": "as above"}, {"step": "CH* → C* + H*", "rev-vdW-DF2": [-0.2, 0.64, 7.6, 8.6, 9.3], "r²SCAN+rVV10": [-0.31, 0.61, 8.0, 9.0, 9.6], "optB88-vdW": [-0.14, 0.74, 6.7, 7.8, 8.7], "RPBE": [-0.11, 0.73, 6.7, 7.9, 8.7], "bonds_at_the_saddle": "C–H 1.39 Å", "log10_prefactor": 14.3}, {"step": "2 H* → H2*, with no saddle by assumption", "times": "7/2", "values": "as above"}, {"step": "H2* → H2(g)", "times": "7/2", "values": "as above"}, {"step": "Rh* → Rh(s)", "values": "as above"}]}, "by_thermodynamics": {"about": "Each reactant's most favourable overall reaction by itself or with the film, whatever its rate, among the calculated solids and this network's gases, by rev-vdW-DF2's free energy at 300 °C.", "Rh(acac)(CO)2": {"reaction": "Rh(acac)(CO)2(g) → Rh(s) + 13/4 C(s) + 2 CO2(g) + 7/4 CH4(g)", "electronic energy, and free energy at 200, 300 and 400 °C with each gas at 1 bar, in eV": {"rev-vdW-DF2": [-2.56, -4.16, -4.47, -4.76], "r²SCAN+rVV10": [-2.56, -4.16, -4.46, -4.75], "optB88-vdW": [-2.48, -4.07, -4.38, -4.67], "RPBE": [-2.2, -3.8, -4.1, -4.4]}, "agreement": "The functionals agree on the sign at 300 °C, where they differ by up to 0.37 eV, or 9% of its mean size."}, "Si2H6": {"reaction": "4 Rh(s) + Si2H6(g) → 2 Rh2Si(s) + 3 H2(g)", "electronic energy, and free energy at 200, 300 and 400 °C with each gas at 1 bar, in eV": {"rev-vdW-DF2": [-4.72, -5.75, -5.93, -6.13], "r²SCAN+rVV10": [-5.0, -6.02, -6.21, -6.4], "optB88-vdW": [-4.33, -5.35, -5.54, -5.74], "RPBE": [-4.35, -5.38, -5.56, -5.76]}, "agreement": "The functionals agree on the sign at 300 °C, where they differ by up to 0.67 eV, or 12% of its mean size."}}, "decomposition_in_the_gas": {"method": "Single points in Gaussian bases in our DFT code, on PBE0-D3(BJ) structures, for the single steps that a search with the learned potential OrbMol-v2 found likeliest. Saddles have transition-state theory's rates, and bonds that break without one a ceiling, from rejoining at every collision. The rates are for 10 Pa of the vapour in 100 Pa of N2, and are forward ones alone, so less is lost where the products rejoin. Surfaces, chains and routes of several steps aren't counted, and can be far faster. Against 5 measured rates of silanes' and aluminium alkyls' eliminations at high pressure, the rates were off by a mean factor of 18.1 in ωB97M-V, 19.8 in PBE0-D3(BJ) and 86.0 in r²SCAN-D4. As free-energy barriers, in ωB97M-V, 8 differences between them of over 0.2 eV (0.68 on average) were 29% off, and 100% had the right sign. So ωB97M-V missed our pass mark (tenfold, with differences under 50% off and 85% right in sign). No transition metal's rate was checked, nor the slowing at low pressure. These rates aren't in the simulation.", "Rh(acac)(CO)2": {"no_result": "It isn't given here."}, "Si2H6": {"fastest_at_400_°C": "Si2H6 → SiH4 + SiH2", "doubts": ["Some of these results are doubtful; see the notes after them."], "log10 of the calculated channels' forward rate per second at 200, 300 and 400 °C": {"ωB97M-V": [-7.6, -3.8, -1.2], "PBE0-D3(BJ)": [-9.8, -5.4, -2.5], "r²SCAN-D4": [-9.9, -5.5, -2.6], "ωB97M(2)": [-8.0, -4.1, -1.5], "CCSD(T)": [-8.0, -4.1, -1.5]}, "notes_on_the_results": {"doubts": ["This molecule is one of the check's. At 327 °C and high pressure, ωB97M-V's rate for single molecules is 25 times too fast."]}}}}, "simulated_growth": {"about": "Simulated every 25 °C. Growth is the metal's atoms a nm² in the last cycle, and counts from 0.15. It's unlimited, as in chemical vapour deposition, if it's over 30 or if a dose of the precursor by itself still deposits over a quarter as much after 200 to 1,900 s of it, on the shared steps, which lack any traps or routes that this cycle's add. That deposit may then still be changing, by tenfold or more. What one reactant deposits otherwise is named at about that share, and etching is a net loss of the metal. Such rates assume an endless supply of gas. Self-limited growth needn't be saturated, since the cycle may clear the residues that stop a reactant by itself. A window is where growth is self-limited, the metal's share of the deposit is within 9 at.% of the film's, the precursor doesn't go on depositing with its residues, and no foreign solid is named. One is named only if it's favoured at the end of every dose (in unlimited growth, of the precursor's), among the elements and the incomplete set of compounds, nearly all binary, that were calculated. The face also has to hold over one atom a nm² of each of its foreign elements, even if only in whole ligands, so a solid may be favoured within a window too. Of several, the one that gains most for each of its atoms is named, though another may be more stable. All four functionals put every checked deposition from a halide, a carbonyl or RuO4 too far uphill, by about half of its enthalpy's mean size, so a lack of growth, or etching, may be false even where they agree.", "doubt": "The precursor's carbon has no sink in the model's main runs, so any that stays shuts the face, and limits the growth by assumption. A lack of deposition by the precursor alone, or a window's upper end, is therefore no sign that it's stable. In the other limit, if its carbon can also become graphite with no barrier, which may be too easy, the precursor alone first goes on depositing at 125 °C in rev-vdW-DF2. Only bare C atoms and chains become graphite, so any other fragments can jam the face, and delay that by over 100 K. Near or below the simulated amounts of C*, DFT's layers rebuild the face or react, so their saturation is unsure, and a real face may go on reacting.", "rev-vdW-DF2": {"outcomes": {"50 to 650 °C": "no growth of Rh, with solid RhSi favoured"}, "°C": [100, 150, 200, 250, 300, 350, 400], "Rh in a cycle": [0, 0, 0, 0, 0, 0, 0], "Rh from the precursor alone, with no sink for its carbon": [0.0092, 0.02, 0, 0, 0, 0, 0], "Rh from the precursor alone, if its residues can form solids, and its carbon graphite, with no barrier": [0.0055, 1.6, 5.9, 91, 1600, 15000, 83000], "C left in broken ligands by its first dose": [10, 13, 11, 12, 12, 12, 12], "at_400_°C_where_the_cycles_give_no_growth": {"left_on_each_nm2": {"Si*": 18, "C*": 12}, "most_limiting_step": "The face is still slowly filling with C, of which the doses remove less than they bring."}}, "r²SCAN+rVV10": {"outcomes": {"50 to 650 °C": "no growth of Rh, with solid RhSi favoured"}, "°C": [100, 150, 200, 250, 300, 350, 400], "Rh in a cycle": [0.0058, 0, 0, 0, 0, 0, 0], "Rh from the precursor alone, with no sink for its carbon": [0, 0, 0, 0, 0, 0, 0], "Rh from the precursor alone, if its residues can form solids, and its carbon graphite, with no barrier": [0, 0.013, 3.5, 12, 160, 1700, 15000], "C left in broken ligands by its first dose": [10, 11, 16, 11, 12, 12, 12], "at_400_°C_where_the_cycles_give_no_growth": {"left_on_each_nm2": {"Si*": 18, "C*": 12}, "most_limiting_step": "The face is still slowly filling with C, of which the doses remove less than they bring."}}, "optB88-vdW": {"outcomes": {"50 to 650 °C": "no growth of Rh, with solid RhSi favoured"}, "°C": [100, 150, 200, 250, 300, 350, 400], "Rh in a cycle": [0, 0, 0, 0, 0, 0, 0], "Rh from the precursor alone, with no sink for its carbon": [0.009, 0, 0, 0, 0, 0, 0], "Rh from the precursor alone, if its residues can form solids, and its carbon graphite, with no barrier": [0.0093, 0.096, 4.3, 40, 760, 10000, 82000], "C left in broken ligands by its first dose": [11, 16, 14, 12, 12, 12, 12], "at_400_°C_where_the_cycles_give_no_growth": {"left_on_each_nm2": {"Si*": 17, "C*": 12}, "most_limiting_step": "The face is still slowly filling with C, of which the doses remove less than they bring."}}, "RPBE": {"outcomes": {"50 to 650 °C": "no growth of Rh, with solid RhSi favoured"}, "°C": [100, 150, 200, 250, 300, 350, 400], "Rh in a cycle": [0, 0, 0, 0, 0, 0, 0], "Rh from the precursor alone, with no sink for its carbon": [0, 0, 0, 0, 0, 0, 0], "Rh from the precursor alone, if its residues can form solids, and its carbon graphite, with no barrier": [0.13, 1.7, 1.7, 2.6, 1.1, 0.52, 0.28], "C left in broken ligands by its first dose": [5.7, 4.3, 5.2, 5.8, 5.3, 4.8, 4.5], "at_400_°C_where_the_cycles_give_no_growth": {"left_on_each_nm2": {"Si*": 17, "C*": 6.9}, "most_limiting_step": "The face is still slowly filling with C, of which the doses remove less than they bring."}}, "rev-vdW-DF2, if every adsorbate crowds every other": {"50 to 350 °C": "no growth of Rh, with solid C favoured", "375 to 650 °C": "no growth of Rh, with solid RhSi favoured"}}, "one_simulated_cycle": {"about": "Cycle 100 of rev-vdW-DF2's simulation at 400 °C, on each nm². Only the largest amounts are given.", "doses": [{"dose": "Rh(acac)(CO)2", "gases_given_off_less_taken_up": {}, "left_after_its_purge": {"Si*": 18, "C*": 12}}, {"dose": "Si2H6", "gases_given_off_less_taken_up": {}, "left_after_its_purge": {"Si*": 18, "C*": 12}}]}, "simulated_window_up_to_400_°C": {"rev-vdW-DF2": "none", "r²SCAN+rVV10": "none", "optB88-vdW": "none", "RPBE": "none", "agreement": "No functional has one.", "rev-vdW-DF2, if every adsorbate crowds every other": "none"}}